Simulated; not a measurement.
{"formula": "TiSnO4", "space_group": "I4_1md", "property": "point defect", "of": {"defect": "Cl on O's site", "site": ["O", "8b", 0, 0.1965, 0.2363]}, "method": {"name": "r²SCAN supercell at one k-point, searched from several starting structures in PBEsol, relaxed in VASP, given its energies by single points in our DFT code, corrected for its size, and set against HSE06's band edges", "program": "VASP 6.6.1 for the supercells' structures, with our DFT code for their energies, our DFT code for the band edges and the permittivity, and pydefect 0.10.1 for the correction", "known_error": "Twenty donors' levels were 0.15 eV from measured ones on average, but the seven deeper than 0.1 eV were 0.4 off and the worst 1.4; formation energies were 0.5 eV off for Schottky and Frenkel pairs, nearly all in halides, and a like calculation of neutral oxygen vacancies was 0.8 eV off. All those tests but the oxygen vacancies' had VASP's energies for the supercells, and not our DFT code's. The cells weren't relaxed again in our DFT code, which would usually change the energies only slightly. A capture's relaxation and emission peak are more sensitive to that."}, "notes": ["Charges from +1 to −1 were calculated, in a supercell of 96 atoms whose images lie 11.2 Å apart. There, at one mean-value k-point, away from Γ, VASP relaxed eleven defect structures with PBEsol, and then, with r²SCAN, the best at each charge that the defect held. A relaxation stops, often at its first step in the second functional, once it is predicted to gain under 4 meV more in the first or 8 meV in the second, and that gain is counted. One that runs out of steps may have up to 50 meV left. The size correction (after Kumagai and Oba) uses a static permittivity of 26 to 137 by axis. Of two sites it is on the one that is lowest at a charge of +1, by 0.60 eV in PBEsol. Its other charges were started only there, and on another site its levels may differ.", "Only the nearest neighbours are listed, so longer bonds may be left out. In such a compound of Ti, HSE06's gap may be too wide as well as too narrow, and the levels' depths err with it. The edges' error also passes into the formation energies of charged states, and of those with a shallow or localised carrier.", "The remaining notes are on the crystal's structure and ground state.", "The gap in r²SCAN is typically 20 to 30% too narrow, by our tests."], "caution": "Some of these results are doubtful; see the notes after them.", "structure": {"cell": {"a": 6.618, "c": 6.177}, "sites": [["Ti", "4a", 0, 0, 0], ["Sn", "4a", 0, 0, 0.4978], ["O", "8b", 0, 0.1932, 0.7589], ["O", "8b", 0, 0.1965, 0.2363]], "relaxed_in": "r²SCAN", "starting_structure": "a calculated one from the Alexandria database"}, "values": {"host_band_gap_eV": 3.44, "stable_charges": [1, 0], "further_charges_may_be_stable": true, "transition_levels": [{"charges": "+1/0", "above_valence_band_eV": 3.25, "below_conduction_band_eV": 0.18, "kind": "electron localised at the defect"}], "formation_energy_with_fermi_level_at_valence_band_top_eV": {"+1": -0.65, "0": 2.6}, "formation_energy_with_fermi_level_in_mid_gap_eV": 1.07, "growth_for_these_energies": {"favours_the_defect": "most", "chemical_potentials_from_elements_at_0_K_eV": {"Cl": -1.2, "O": -2.29}, "in_equilibrium_with": ["the phases into which the crystal would decompose, in its place", "solid SnO₂ from the Materials Project", "solid SnCl₂ from the Materials Project"]}, "unpaired_electrons": {"+1": 0, "0": 1}, "capture_of_a_carrier": {"charge_before": 0, "captures": "hole", "zero_phonon_line_eV": 3.25, "relaxation_energy_eV": 0.78, "mean_phonon_energy_meV": 74, "huang_rhys_factor": 10.5, "classical_barrier_to_nonradiative_capture_eV": 1.97, "emission_peak_if_radiative_eV": 2.47, "emission_width_at_300_K_eV": 0.6}}, "ground_state": {"method": "r²SCAN", "program": "our DFT code", "energy_above_hull_meV_per_atom": 49, "magnetic_order": "none"}, "notes_on_the_results": {"notes": ["Aligned by the mean electrostatic potential, HSE06's valence-band top lies 0.75 eV below r²SCAN's, and its conduction-band bottom 0.50 eV above r²SCAN's, whose gap is 2.18 eV with the supercell's settings. These values leave out spin–orbit coupling, which hardly changes the ground state's gap. Unless it is said below, a deep level stays put while those edges move, so its depth changes by that edge's shift.", "The formation energies and levels are from single points in our DFT code with r²SCAN, at the same k-point, on the structures that VASP relaxed: the perfect cell's and the defect's at a charge of +1, and also as the trapped electron distorts it. The elements' energies are our DFT code's too, as the chemical potentials are. The structures, the spins, the orbitals that decide which states count and the relaxation that follows a capture are VASP's. So are r²SCAN's own gap and band edges above, and the energy by which the perfect crystal traps a carrier, which therefore compares only roughly with the energies here.", "At the level (+1/0) the electron is localised on a single Ti (one with 1 Cl and 5 O neighbours). Its energy is taken from the orbital that it fills, in the distorted cell with that orbital empty, since r²SCAN would spread it out, and moves with the conduction-band bottom from r²SCAN to HSE06. It isn't known whether the defect can turn negative, since no starting structure put a second electron into the first one's distortion.", "At a charge of +1, it has 2 Ti at 2.32 Å, 1 Sn at 2.36 Å and 3 O at 2.71 to 2.80 Å, where O had 2 Ti at 1.95 to 2.01 Å, 1 Sn at 2.07 Å and 3 O at 2.60 to 2.76 Å. At a charge of 0 the defect has the localised electron. 82% of its orbital is on one Ti. The Ti's 5 bonds to O, of 1.82 to 2.02 Å, lengthen by between 0.00 and 0.16 Å, and its bond to Cl, of 2.33 Å, shortens by 0.03 Å.", "These energies put the crystal 49 meV per atom above its competing phases of other formulas, so it is taken as level with them, which narrows the chemical potentials' range or fixes them.", "At a charge of 0 the defect can capture a hole from the valence-band top, which frees 3.25 eV. The atoms then move, by 1.8 amu^½ Å in mass-weighted distance, and give 0.78 eV to phonons, so the emission peaks at 2.47 eV. Of that relaxation, 0.31 eV is the correction for the cell's size, mostly for the ions' polarisation beyond it. The motion and its forces are only those within the cell. By the forces that set off that motion, the phonons' mean energy is 74 meV, and so the Huang–Rhys factor is 11. That makes the band 0.56 eV wide at half its height in the cold, and 0.60 eV at 300 K. The two states' parabolas cross 2.0 eV up, which is the classical barrier to capture without light. Any error in HSE06's gap passes into these energies. Stiff modes rule the phonons' mean energy, so the Huang–Rhys factor is a lower bound. The hole is taken from its band's edge, though by this method it first traps itself in this crystal, by 0.21 eV, which would lower the zero-phonon line by as much. In our tests in GaN, this method's emission peaks were 0.15 to 0.9 eV too low.", "At a charge of −1 the extra electrons spread widely from each of the search's usual starting structures that settled in PBEsol, whose conduction band lies too low. So four distorted starting structures were relaxed again at a k-point where that band lies 0.08 eV higher. None gave a settled structure with those electrons localised in the gap. A DX centre isn't ruled out.", "Cl₂ and O₂ are taken as no richer than at 1000 K and 1 bar, and all else is at 0 K. With the Fermi level less than 0.65 eV above the valence-band top its energy is below zero, so it would form until it had pushed the Fermi level back. The supercell's shape and volume were held, and the strain around this Cl reaches its images, so the formation energies may be too high or too low.", "The remaining notes are on the crystal's structure and ground state.", "Another structure of this formula, one from the Materials Project in space group Cmmm, lies 24 meV per atom below the crystal."]}, "run_times": {"this_property": ["Our DFT code, r²SCAN single point, 4 runs: from 8 s (12 atoms, 4×4×4 k-mesh) to 56 s (96 atoms, 1 k-point) on 4 vCPUs, summing to 2.8 min.", "Our DFT code, HSE06 single point (12 atoms, 4×4×4 k-mesh): 14 s on 16 vCPUs (AMD EPYC).", "Our DFT code, r²SCAN single point with band energies, 2 runs (12 atoms, 5×5×5 k-mesh): 9 s (bands at 4 k-points) and 31 s (bands at 18 k-points) on 4 vCPUs.", "Our DFT code, r²SCAN DFPT Γ-point phonons, permittivity and Born charges with their ground state (12 atoms, 5×5×5 k-mesh, further k-points of its own for the field's response): 26 s on 16 vCPUs (AMD EPYC).", "Our DFT code, r²SCAN DFPT Γ-point phonons with their ground state (12 atoms, 8×8×8 k-mesh): 53 s on 16 vCPUs (AMD EPYC).", "pydefect, finite-size charge corrections, 17 runs: 2 to 4 s each on 4 vCPUs, summing to 39 s.", "Its runs, timed or not, include those on the perfect crystal, and any on an element, but not those behind its hull of competing phases."]}}